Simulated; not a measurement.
{"formula": "AgMgInF6", "space_group": "P4_2nm", "property": "point defect", "of": {"defect": "O on F's site", "site": ["F", "4c", 0.1721, 0.1721, 0.4954]}, "method": {"name": "r²SCAN supercell at one k-point, searched from several starting structures in PBEsol, corrected for its size, and set against HSE06's band edges", "program": "VASP 6.6.1, with our DFT code for the band edges and the permittivity, and pydefect 0.10.1 for the correction", "known_error": "Twenty-four acceptors' levels were 0.26 eV from measured ones on average, and mostly too deep; formation energies were 0.5 eV off for Schottky and Frenkel pairs, nearly all in halides, and a like calculation of neutral oxygen vacancies was 0.8 eV off."}, "notes": ["Charges from +1 to −1 were calculated, in a supercell of 72 atoms whose images lie 10.1 Å apart. There, at one mean-value k-point, away from Γ, VASP relaxed twelve defect structures with PBEsol, and then, with r²SCAN, the best at each charge that the defect held. A relaxation stops, often at its first step in the second functional, once it is predicted to gain under 4 meV more in the first or 8 meV in the second, and that gain is counted. One that runs out of steps may have up to 50 meV left. The size correction (after Kumagai and Oba) uses a static permittivity of 5.4 to 6.4 by axis. Of three sites it is on the one that is lowest at a charge of −1, by 0.13 and 0.18 eV in PBEsol. Its other charges were started only there, and on another site its levels may differ.", "Only the nearest neighbours are listed, so longer bonds may be left out.", "The remaining notes are on the crystal's structure and ground state.", "r²SCAN puts Cu's and Ag's filled d levels too high, so such a compound's gap is typically 1 to 2 eV too narrow, and can close."], "caution": "Some of these results are doubtful; see the notes after them.", "values": {"stable_charges": null, "transition_levels": null, "formation_energy_with_fermi_level_at_valence_band_top_eV": null, "formation_energy_with_fermi_level_in_mid_gap_eV": null}, "structure": {"cell": {"a": 5.036, "c": 9.84}, "sites": [["Ag", "2a", 0, 0, 0], ["Mg", "2a", 0, 0, 0.3309], ["In", "2a", 0, 0, 0.6697], ["F", "4c", 0.1721, 0.1721, 0.4954], ["F", "4c", 0.2102, 0.2102, 0.1954], ["F", "4c", 0.2222, 0.2222, 0.8083]], "relaxed_in": "r²SCAN", "starting_structure": "a calculated one from the Alexandria database"}, "ground_state": {"method": "r²SCAN", "program": "our DFT code", "energy_above_hull_meV_per_atom": 39, "magnetic_order": "none"}, "notes_on_the_results": {"notes": ["The band edges are HSE06's, by our DFT code, 3.6 eV apart. Aligned by the mean electrostatic potential, HSE06's valence-band top lies 1.09 eV below r²SCAN's, and its conduction-band bottom 0.49 eV above r²SCAN's, whose gap is 2.03 eV with the supercell's settings. Unless it is said below, a deep level stays put while those edges move, so its depth changes by that edge's shift.", "The defect's levels aren't settled, since at a charge of +1 a run didn't finish or didn't settle.", "The study goes on without counting those runs of the defect, so none of the numbers below is settled. That leaves no calculated state at a charge of +1, though one there may be stable. It may lie far lower, so any formation energy below may be far too high, and any charge beyond those that were calculated is a guess. As the Fermi level rises through the gap, the defect's charge goes from 0 to −1. (0/−1) lies 2.45 eV above the valence-band top and 1.16 eV below the conduction-band bottom: its hole traps itself on a single Ag (one with 2 F and 1 O neighbours). That comes from the closed shell's own orbital, counted from the band edge, which avoids the self-interaction that spreads such a carrier. This level moves with that edge, so HSE06's shift is no part of its depth. A missing state could only deepen the acceptor level.", "At a charge of −1, it has 1 Mg at 1.99 Å, 1 In at 2.01 Å, 2 Ag at 2.17 to 2.46 Å and 1 F at 2.58 Å, where F had 1 Mg at 2.03 Å, 1 In at 2.11 Å, 1 Ag at 2.34 Å and 1 F at 2.45 Å, and lies 0.6 Å off the site, and one Ag atom has moved 0.7 Å towards the defect's site. At a charge of 0 the defect has the trapped hole. 69% of its orbital is on one Ag, with 17% on one O nearby. The Ag's bond to O, of 2.17 Å, shortens by 0.13 Å, and its 2 bonds to F, of 2.51 Å, shorten by between 0.12 and 0.15 Å.", "Formation energy, not settled: 1.13 eV with the Fermi level in mid-gap (1.13 eV at the valence-band top and −0.04 eV at the conduction-band bottom), under the conditions of growth that favour the defect most, with chemical potentials, counted from the elements at 0 K, of −1.10 eV for O and −2.31 eV for F, in equilibrium with O₂ gas at 1000 K and 1 bar, solid InF₃ from the Materials Project, solid Ag₂InF₅ from Alexandria and solid Ag₂F from the Materials Project. Where the energy is below zero, the defect would form until it had moved the Fermi level. These energies put the crystal 39 meV per atom above its competing phases of other formulas, so it is taken as level with them, which narrows the chemical potentials' range or fixes them.", "At a charge of 0 the defect can capture an electron from the conduction-band bottom, which frees 1.16 eV. Its luminescence isn't settled, since its levels aren't, so these numbers are only for information. The atoms then move, by 9.8 amu^½ Å in mass-weighted distance, and give 1.06 eV to phonons, so the emission peaks at 0.10 eV. Of that relaxation, 0.50 eV is the correction for the cell's size, mostly for the ions' polarisation beyond it. The motion and its forces are only those within the cell. By the forces that set off that motion, the phonons' mean energy is 50 meV, and so the Huang–Rhys factor is 21. That makes the band 0.54 eV wide at half its height in the cold, and 0.63 eV at 300 K. The two states' parabolas cross 0.00 eV up, which is the classical barrier to capture without light. Any error in HSE06's gap passes into these energies.", "At a charge of +1 at least one starting structure didn't settle, or rearranged the whole cell, and is left out."]}, "run_times": {"this_property": ["Our DFT code, r²SCAN single point (18 atoms, 75 k-points): 11 s on 4 vCPUs (AMD EPYC).", "Our DFT code, HSE06 single point with band energies (18 atoms, 75 k-points, bands at 1 k-point): 77 s on 16 vCPUs (AMD EPYC).", "Our DFT code, r²SCAN single point with band energies (18 atoms, 64 k-points, bands at 4 k-points): 13 s on 4 vCPUs (AMD EPYC).", "Our DFT code, r²SCAN DFPT Γ-point phonons, permittivity and Born charges with their ground state (18 atoms, 64 k-points, further k-points of its own for the field's response): 54 s on 16 vCPUs (AMD EPYC).", "pydefect, finite-size charge corrections, 19 runs: 2 to 4 s each on 4 vCPUs (AMD EPYC), summing to 49 s.", "Its runs, timed or not, include those on the perfect crystal, and any on an element, but not those behind its hull of competing phases."]}}